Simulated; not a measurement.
{"formula": "V3Pt", "space_group": "Pm-3n", "property": "a calculation that gave no result", "of": {"calculation": "the spins' linear response", "settings": {"transition": "Néel", "functional": "r2SCAN"}}, "method": {"name": "the spins' linear response, for the crystal as relaxed in r²SCAN", "program": "dft"}, "notes": ["The remaining notes are on the crystal's structure and ground state.", "r²SCAN can give a metal moments that are too large, or that the real one lacks, and can choose the wrong order."], "structure": {"cell": {"a": 4.794}, "sites": [["V", "6c", 0.25, 0, 0.5], ["Pt", "2a", 0, 0, 0]], "relaxed_in": "r²SCAN", "starting_structure": "a measured one from the Crystallography Open Database"}, "ground_state": {"method": "r²SCAN", "program": "dft", "energy_above_hull_meV_per_atom": 0, "magnetic_order": "antiferromagnetic"}, "notes_on_the_results": {"notes": ["The calculation in r²SCAN gave no ordering temperature. The response couldn't be completed, as happens where a moment dies on the finer mesh or the state is unstable, so there are no values."]}, "run_times": {"this_calculation": ["r²SCAN single point (8 atoms, 128 k-points, spin-polarised, light settings): 36 s on 4 vCPUs (Intel Xeon).", "r²SCAN single point with exchange couplings, stopped by an error (8 atoms, 864 k-points, spin-polarised): 3.4 min on 16 vCPUs (AMD EPYC).", "Together these used 57 vCPU-minutes."]}}